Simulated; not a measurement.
{"formula": "Ba3La3MgTe8", "space_group": "R-3m", "property": "electric field gradients and quadrupole couplings", "method": {"name": "r²SCAN+rVV10", "program": "dft", "known_error": "In our tests on 74 crystals, 83 quadrupole couplings of various elements lay typically 10% from the measured ones, and within 25% four times in five, though small ones can be far off."}, "notes": ["The gradients are for atoms at rest. Vzz is the tensor's principal value of largest size. A coupling is the size of eQVzz/h, for the isotope's tabulated quadrupole moment Q (Stone, IAEA, INDC(NDS)-0833, 2021). A site's number counts its element's sites in the structure's order.", "Spin–orbit coupling is left out, which can move the gradients at and beside Te. In our tests it moved some heavy elements' by next to nothing, and Bi's in Bi₂Se₃ by over half."], "caution": "Some of these results are doubtful; see the notes after them.", "structure": {"cell": {"a": 9.252, "c": 23.919}, "sites": [["Ba", "9d", 0.5, 0, 0.5], ["La", "9e", 0.5, 0, 0], ["Mg", "3a", 0, 0, 0], ["Te", "6c", 0, 0, 0.2564], ["Te", "18h", 0.1604, 0.8396, 0.0725]], "relaxed_in": "r²SCAN+rVV10", "starting_structure": "a calculated one from the Alexandria database"}, "values": {"sites": {"Ba": {"Vzz_1e21_V_per_m2": -4.03, "asymmetry": 0.27, "isotope": "137Ba", "quadrupole_coupling_size_MHz": 23.0, "highest_NQR_line_MHz": 11.6}, "La": {"Vzz_1e21_V_per_m2": -3.26, "asymmetry": 0.91, "Vzz_axis": "at right angles to c", "isotope": "139La", "quadrupole_coupling_size_MHz": 16.2, "highest_NQR_line_MHz": 3.17}, "Mg": {"Vzz_1e21_V_per_m2": -0.01}, "Te1": {"Vzz_1e21_V_per_m2": 1.41, "asymmetry": 0.0}, "Te2": {"Vzz_1e21_V_per_m2": 2.49, "asymmetry": 0.42}}}, "ground_state": {"method": "r²SCAN+rVV10", "program": "dft", "energy_above_hull_meV_per_atom": 82, "magnetic_order": "none"}, "notes_on_the_results": {"notes": ["At Ba, Mg, Te1 and Te2, a coarser mesh of k-points may change the gradient by up to a quarter, or by 0.04 × 10²¹ V/m² where it is small.", "At Mg the asymmetry comes out as 0.00, and 25Mg's coupling and highest NQR line as 0.067 and 0.02 MHz. Only Vzz is given as a value, and it shows only that the gradient is near zero, since in a metal so small a one may be mostly the k-mesh's noise.", "Where the asymmetry is near 1, Vzz's sign and axis say little.", "The remaining notes are on the crystal's structure and ground state.", "The ground state's Fermi level lies about 0.4 eV above a gap of about 1.3 eV, with 1 electron between them for every 15 atoms."]}, "run_times": {"this_property": ["r²SCAN+rVV10 single point with electric field gradients, 2 runs (15 atoms): 20 s (196 k-points) and 37 s (7×7×7 k-mesh) on 16 vCPUs (Intel Xeon)."]}}